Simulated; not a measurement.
{"formula": "MgO", "space_group": "Fm-3m", "property": "point defect", "of": {"defect": "interstitial Ag"}, "method": {"name": "DD-RSH-CAM supercell at one k-point, with the atoms relaxed from where r²SCAN left them after a search in PBEsol, and corrected for its size, with r²SCAN's changes of energy in a larger supercell of 160 atoms", "program": "VASP 6.6.1, with our DFT code for the band gap and the permittivities, and pydefect 0.10.1 for the correction", "known_error": "Only four levels of V to Ni in semiconductors were checked, which were 0.5 eV from measured ones on average and up to 1.2; those tests had no larger supercell, no relaxation in the hybrid and no 4d or 5d guest. This method failed a later check on impurities of many sorts, though it would have passed without the cases in Ge. It missed 6 of 24 measured levels, and we allowed at most a fifth. With each missed one put at a band edge, it was off by 19% of the gap on average, and a guess of mid-gap by 28%. That leaves out 82 more, which it hadn't settled or hadn't been run for. Of the 17 in hosts other than Ge it missed 3, and was off by 14%, against that guess's 25%."}, "notes": ["Charges from +3 to −1 were calculated, in a supercell of 78 atoms whose images lie 9.9 Å apart. There, at one mean-value k-point, away from Γ, VASP relaxed eleven defect structures with PBEsol, and then, with r²SCAN, the best at each charge that the defect held. A relaxation stops, often at its first step in the second functional, once it is predicted to gain under 4 meV more in the first or 8 meV in the second, and that gain is counted. One that runs out of steps may have up to 50 meV left. The size correction (after Kumagai and Oba) uses a static permittivity of 9.8.", "VASP then relaxed the perfect cell and five of the defect's structures in DD-RSH-CAM, on the same lattice. The perfect cell's atoms hardly moved. The valence-band top is the perfect cell's highest level, moved by r²SCAN's step from its k-point to the true top, and the gap of 8.6 eV is DD-RSH-CAM's by our DFT code. DD-RSH-CAM's share of exact exchange falls from 100% at short range to 33% at long range, which is the inverse of the crystal's electronic permittivity, and is half way between at 0.3 Å.", "Where Ag has a partly filled d or f shell, its levels are less sure, since its starting structures and spins come from semilocal functionals, and a hybrid too can misplace such a shell.", "No charge more positive than +3 was calculated, though it may reach one, so a level may be missing. Each charge's spin was chosen at a k-point that splits degenerate levels, and in PBEsol unless another came close there, so a higher one may be the true one. Only its likeliest places were calculated, so a lower one may have been missed. Only the nearest neighbours are listed, so longer bonds may be left out.", "The remaining notes are on the crystal's structure and ground state.", "The gap in r²SCAN is typically 20 to 30% too narrow, by our tests."], "caution": "Some of these results are doubtful; see the notes after them.", "structure": {"cell": {"a": 4.204}, "sites": [["Mg", "4a", 0, 0, 0], ["O", "4b", 0.5, 0.5, 0.5]], "relaxed_in": "r²SCAN", "starting_structure": "a measured one from the Crystallography Open Database"}, "values": {"host_band_gap_eV": 8.57, "stable_charges": [3, 2, 1, 0, -1], "further_charges_may_be_stable": true, "transition_levels": [{"charges": "+3/+2", "above_valence_band_eV": 1.29, "below_conduction_band_eV": 7.28}, {"charges": "+2/+1", "above_valence_band_eV": 1.96, "below_conduction_band_eV": 6.61}, {"charges": "+1/0", "above_valence_band_eV": 7.05, "below_conduction_band_eV": 1.52}, {"charges": "0/-1", "above_valence_band_eV": 7.72, "below_conduction_band_eV": 0.85}], "capture_of_a_carrier": {"charge_before": 2, "captures": "electron", "zero_phonon_line_eV": 6.61, "relaxation_energy_eV": 1.49, "mean_phonon_energy_meV": 71, "huang_rhys_factor": null, "classical_barrier_to_nonradiative_capture_eV": 4.4, "emission_peak_if_radiative_eV": 5.12, "emission_width_at_300_K_eV": 0.82}}, "ground_state": {"method": "r²SCAN", "program": "our DFT code", "energy_above_hull_meV_per_atom": 0, "magnetic_order": "none"}, "notes_on_the_results": {"notes": ["With r²SCAN, VASP also relaxed the states that are stable or nearly so in a larger supercell, of 160 atoms whose images lie 12.6 Å apart, and corrected them likewise. That changed their energies by −0.43 eV at +3, −0.26 eV at +2, −0.16 eV at +1, −0.14 eV at 0 and −0.13 eV at −1. DD-RSH-CAM wasn't run in that cell, and its energies at those charges are given the same changes. A still larger cell might move a level by up to as much again, either way.", "As the Fermi level rises through the gap, the defect's charge goes from +3 to +2, then +1, then 0, then −1. (+3/+2) lies 1.29 eV above the valence-band top and 7.28 eV below the conduction-band bottom. (+2/+1) lies 1.96 eV above the valence-band top and 6.61 eV below the conduction-band bottom. (+1/0) lies 7.05 eV above the valence-band top and 1.52 eV below the conduction-band bottom. (0/−1) lies 7.72 eV above the valence-band top and 0.85 eV below the conduction-band bottom.", "Counting from the valence-band top, the study from r²SCAN's energies, in HSE06's gap of 6.5 eV, has (+3/+2) at 0.45 eV; (+2/+1) at 1.15 eV; (+1/0) at 5.65 eV; (0/−1) at 6.30 eV. That puts (+3/+2) 6.09 eV, (+2/+1) 5.39 eV, (+1/0) 0.89 eV and (0/−1) 0.24 eV below HSE06's conduction-band bottom.", "At a charge of +1, it has 4 O at 2.01 to 2.26 Å and 4 Mg at 2.21 to 2.38 Å. At a charge of 0, with one unpaired electron and 64% of the atoms' spin on one Ag and four O, it has 4 O at 2.18 Å and 4 Mg at 2.28 Å. At a charge of +2, with one unpaired electron and 41% of the atoms' spin on one Ag, it has 2 O at 1.91 Å and 2 Mg at 2.22 Å, and 2 Mg atoms have moved 0.7 Å away from it. At a charge of −1, it has 4 Mg at 2.28 Å and 4 O at 2.27 Å. At a charge of +3, it has 4 O at 1.87 to 2.06 Å and 2 Mg at 2.26 Å, and 2 Mg atoms have moved 0.8 Å away from it.", "The defect's own relaxation in DD-RSH-CAM gained 0.40 eV at +3, 0.06 eV at +2, 0.03 eV at +1, 0.01 eV at 0 and 0.01 eV at −1.", "At a charge of +2 the defect can capture an electron from the conduction-band bottom, which frees 6.61 eV. The atoms then move, by 7.2 amu^½ Å in mass-weighted distance, and give 1.49 eV to phonons, so the emission peaks at 5.12 eV. Of that relaxation, 0.52 eV is the correction for the cell's size, mostly for the ions' polarisation beyond it. The motion and its forces are only those within the cell. By the forces that set off that motion, the phonons' mean energy is 71 meV, and so the Huang–Rhys factor is 21. That makes the band 0.77 eV wide at half its height in the cold, and 0.82 eV at 300 K. The two states' parabolas cross 4.4 eV up, which is the classical barrier to capture without light. Any error in DD-RSH-CAM's gap passes into these energies. Stiff modes rule the phonons' mean energy, and far softer ones the atoms' motion, so that Huang–Rhys factor can't be trusted. This isn't the light of a transition within Ag's own d or f shells, which wasn't calculated. This hybrid's light wasn't checked against measurement.", "In the study in r²SCAN, the last hole at a charge of +3 is bound hardly more deeply, if at all, than one that traps itself in the perfect crystal, which gains 0.33 eV with its self-interaction avoided. So it may belong or pass to the host, and that charge may not be stable. In our tests on nine oxides of Zn, Cd or main-group metals, DD-RSH-CAM's gap was always wider than the measured one, by 0.7 eV on average. So this gap may be too wide, and levels may lie nearer one edge or both than is given.", "The functionals r²SCAN, HSE06 and DD-RSH-CAM agree that this defect can turn positive (a donor level) or negative (an acceptor level), and that it is stable at a charge of +3, +2, +1, 0 and −1. A level counts here however deep it is, and needn't dope the crystal. Further charges may be stable in DD-RSH-CAM. Of the levels that can be compared, (+3/+2) differs most: r²SCAN, HSE06 and DD-RSH-CAM put it 7%, 2% and 15% of the way up their gaps, and differ by 13% of the gap. These results aren't independent: each hybrid starts from r²SCAN's structures and spins and tries no other charge, and r²SCAN takes HSE06's band edges.", "Across a series of dopants between the atoms in this crystal, r²SCAN, HSE06 and DD-RSH-CAM mostly agree on the trend of the levels that all three give as values. Among 10 dopants, 93 pairs of those levels have the same charges and lie at least 5% of the gap apart in some functional, and all three put 79 of these pairs in the same order. That leaves out any level that one of them doesn't settle, on which they may agree less. On whether a dopant can turn positive, negative, both or neither anywhere in the gap, they agree for 8 of the 9 whose stable charges all three give.", "The remaining notes are on the crystal's structure and ground state.", "Learned potentials relaxed some other structures of this formula and put them higher, and DFT didn't calculate them, so one may still be lower."]}, "run_times": {"this_property": ["Our DFT code, r²SCAN DFPT permittivity and Born charges with their ground state (2 atoms, 8×8×8 k-mesh, further k-points of its own for the field's response): 7 s on 4 vCPUs (Intel Xeon).", "Our DFT code, RPA@r²SCAN dielectric matrix at one q-point with its ground state (2 atoms, 3×3×3 k-mesh, 167 empty bands, 150 eV screening cutoff): 1 s on 4 vCPUs (Intel Xeon).", "Our DFT code, DD-RSH-CAM single point (2 atoms, 7×7×7 k-mesh): 2 s on 16 vCPUs (Intel Xeon).", "Our DFT code, r²SCAN single point (2 atoms, 8×8×8 k-mesh): 4 s on 4 vCPUs (Intel Xeon).", "Our DFT code, HSE06 single point (2 atoms, 7×7×7 k-mesh): 2 s on 16 vCPUs (Intel Xeon).", "Our DFT code, r²SCAN single point with band energies (2 atoms, 10×10×10 k-mesh, bands at 4 k-points): 6 s on 4 vCPUs (Intel Xeon).", "Our DFT code, r²SCAN DFPT Γ-point phonons, permittivity and Born charges with their ground state (2 atoms, 8×8×8 k-mesh, further k-points of its own for the field's response): 7 s on 4 vCPUs (Intel Xeon).", "pydefect, finite-size charge corrections, 22 runs: 2 to 3 s each on 4 vCPUs, summing to 46 s.", "Its runs, timed or not, include those on the perfect crystal, and the semilocal search for the defect's structures."]}}